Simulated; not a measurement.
{"formula": "CsPb2Br5", "space_group": "I4/mcm", "property": "the gap in a hybrid whose exact exchange follows the crystal's screening at every distance", "method": {"name": "a range-separated dielectric-dependent hybrid, starting from the crystal as relaxed in r²SCAN+rVV10", "program": "dft", "run_in": "DD-RSH-CAM with spin–orbit coupling", "in_general": "DD-RSH-CAM (Chen et al., 2018, Phys. Rev. Materials 2, 073803) has full exact exchange at short range, and at long range a share 1/ε∞, by r²SCAN. Elements beyond Ni bring spin–orbit coupling, except beside some lanthanides. Zero-point motion is omitted. On 37 semiconductors without O or Cu, at measured cells, its mean error was 0.16 eV, and plain HSE06's 0.22. Many oxides' gaps are 0.5 to 1 eV too wide. The DFT code gives the permittivity, the screening and the levels. Our own scripts fit the range, and find the band edges, taking levels between the k-mesh's points from a like hybrid of shorter range."}, "structure": {"cell": {"a": 8.452, "c": 14.983}, "sites": [["Cs", "4a", 0, 0, 0.25], ["Pb", "8h", 0.1653, 0.6653, 0], ["Br", "4c", 0, 0, 0], ["Br", "16l", 0.1527, 0.6527, 0.3691]], "relaxed_in": "r²SCAN+rVV10", "starting_structure": "a calculated one from the Materials Project"}, "values": {"band_gap_by_DD-RSH-CAM_in_eV": 4.13, "excess_of_the_least_direct_gap_over_the_band_gap_by_DD-RSH-CAM_in_eV": 0.22, "electronic_permittivity_by_r²SCAN": 4.43, "inverse_range_of_the_screening_in_Å⁻¹": 1.17}, "notes_on_the_results": {"notes": ["The DFT code calculated the crystal as relaxed in r²SCAN+rVV10, with no atom moved, and made its orbitals self-consistent in the dielectric-dependent hybrid DD-RSH-CAM. Here its share of exact exchange falls from 100% at short range to 22.6% at long range, and the rest is PBE's. The share is half way down when two electrons are 0.41 Å apart.", "The share at long range is the inverse of the electronic permittivity, which by perturbation theory in r²SCAN is 4.43, the mean of the principal values 3.69, 4.80 and 4.80.", "The inverse range, μ = 1.17 Å⁻¹, is fitted to the screening, as calculated at 1200 wavevectors in the random-phase approximation on r²SCAN's bands.", "Band gap in DD-RSH-CAM, with spin–orbit coupling: 4.13 eV, indirect, from a point near k = (0.53, 0, 0.02) to the zone-boundary point k = (0, 0, 1). The least direct gap is 4.35 eV, at a point near k = (0.07, 0.07, 1). Without the coupling the band gap is 4.69 eV. The change that the coupling makes was found on a coarser k-mesh. Here k is in the reciprocal axes of the conventional cell."]}, "run_times": {"this_calculation": ["r²SCAN DFPT permittivity and Born charges with their ground state (16 atoms, 16 k-points, further k-points of its own for the field's response): 13 s on 16 vCPUs (AMD EPYC).", "RPA@r²SCAN dielectric matrix at one q-point with its ground state (16 atoms, 1 k-point, 2,233 empty bands, 100 eV screening cutoff): 3.9 min on 16 vCPUs (Intel Xeon).", "DD-RSH-CAM single point, 2 runs (16 atoms): 35 s (2×2×2 k-mesh) and 64 s (16 k-points) on 16 vCPUs (AMD EPYC).", "DD-RSH-CAM's screened stand-in single point with band energies, 2 runs (16 atoms): 60 s (2×2×2 k-mesh, bands at 4 k-points) and 2.2 min (16 k-points, bands at 5 k-points) on 16 vCPUs (AMD EPYC).", "r²SCAN+SOC single point with band energies (16 atoms, 16 k-points, with a search for the band edges over many further k-points): 30 s on 16 vCPUs (AMD EPYC).", "DD-RSH-CAM+SOC single point (16 atoms, 2×2×2 k-mesh): 3.0 min on 16 vCPUs (AMD EPYC).", "DD-RSH-CAM's screened stand-in+SOC single point with band energies (16 atoms, 2×2×2 k-mesh, bands at 3 k-points): 3.4 min on 32 vCPUs (AMD EPYC).", "Together these used 5.2 vCPU-hours."]}}